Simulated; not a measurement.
{"formula": "Rb2ZnMnF6", "space_group": "Fm-3m", "property": "effective masses", "method": {"name": "r²SCAN+U without spin–orbit coupling or phonons, as the bare bands' conductivity masses, averaged over each edge's carriers at 300 K", "program": "The DFT code and BoltzTraP2 26.3.1", "known_error": "We have no test on magnets, whose masses depend strongly on the functional and the U."}, "notes": ["The distance to the next band is the least at one k-point, among the states within 0.1 eV of the edge.", "The masses are averaged over magnetic domains.", "The moments are held in their order, which a real crystal may have lost at 300 K. Another order, even of nearly the same energy, can halve or double a heavy mass.", "These masses can depend strongly on the U, and with the same U two codes differed by a quarter in one of our tests. Real carriers in such a crystal may hop as small polarons, which are left out.", "The remaining notes are on the crystal's structure and ground state.", "In our tests on five chlorides and bromides, the gap in r²SCAN with a U was up to 1.5 eV too narrow. We have tested no fluoride, whose gap may be several eV too narrow.", "r²SCAN+U can choose the wrong magnetic order, or give one to a crystal that really has none."], "values": {"electron_mass_mₑ": 0.49, "electron_density_of_states_mass_mₑ": 0.48, "effective_density_of_conduction_states_at_300_K_per_cm3": 8.4e+18, "distance_to_the_next_conduction_band_of_its_spin_eV": 1.58, "hole_mass_mₑ": 1.6, "hole_density_of_states_mass_mₑ": 3.1, "effective_density_of_valence_states_at_300_K_per_cm3": 1.4e+20, "distance_to_the_next_valence_band_of_its_spin_eV": 0.31}, "structure": {"cell": {"a": 8.345}, "sites": [["Rb", "8c", 0.25, 0.25, 0.25], ["Zn", "4a", 0, 0, 0], ["Mn", "4b", 0.5, 0.5, 0.5], ["F", "24e", 0.2453, 0, 0]], "relaxed_in": "r²SCAN+U (U = 1.7 eV on Mn)", "starting_structure": "a calculated one from the Alexandria database"}, "ground_state": {"method": "r²SCAN+U", "program": "dft", "energy_above_hull_meV_per_atom": 0, "magnetic_order": "antiferromagnetic"}, "notes_on_the_results": {"notes": ["The magnetic cell is twice as large as the crystal's primitive cell. That folds the bands, so the next band can be the same one, brought from another wavevector."]}, "run_times": {"this_property": ["r²SCAN+U single point with band energies, 6 runs (20 atoms, 216 k-points, spin-polarised): from 10 s (bands at 1 k-point) to 72 s (bands at 320 k-points) on 16 vCPUs (Intel Xeon), summing to 3.4 min.", "BoltzTraP2, band interpolation and Boltzmann transport (20 atoms, 6 bands, 163 irreducible k-points): 3 s on 4 vCPUs (Intel Xeon).", "Together these used 55 vCPU-minutes."]}}